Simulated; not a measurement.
{"property": "adsorption energy", "adsorbate": "NMe3", "adsorbate_name": "trimethylamine", "adsorbate_formula": "C3H9N", "surface": "TiN(111), with a full layer of O in the places of the next N", "series": ["Adsorption of ammonia and the methylamines on TiN(111), with a full layer of O in the places of the next N, changing the number of methyl groups", "Adsorption of NMe3 on TiN(111), changing how the surface is ended"], "definition": "The energy of the slab with one adsorbate, less those of the relaxed clean slab and the free adsorbate, so that a negative one means binding. It has no zero-point, thermal or spin–orbit term.", "method": "Plane-wave PAW DFT, with a dipole correction and Gaussian smearing of 0.2 eV, extrapolated to none. r²SCAN+rVV10 relaxed the slabs at a cutoff of 570 eV with a shifted 2×2 mesh, and their energies are single points with a shifted 3×3 mesh. rev-vdW-DF2 and vdW-DF2 each relaxed the lowest structure and its references again, with no search of its own (so a looser form may be lower in it) and with the slab scaled to its own lattice, at 510 eV (570 for vdW-DF2). The free adsorbate is in a box, at Γ with 0.01 eV of smearing, relaxed from a conformer that the learned potential OrbMol chose. The DFT code's cutoffs are the middle of a smooth edge, and its single points have its search for lower electronic states. The slab's runs have no spin.", "slab": "The slab was cut from the bulk crystal, with 7 atomic layers, of which 4 are Ti. The lowest 3 are held at the bulk's places. A held layer of O covers its back. Its cell has 48 Ti, 36 N and 24 O, and one adsorbate on one side, which is 1.08 per nm².", "search": "The learned potential PET-MAD with D3 and another learned potential proposed poses from 240 starts and 48 further moves. DFT took a few steps in 10 trials, and went on to relax 3. The search was for the whole molecule, and didn't look for its reactions, whose products may lie much lower. Starts were put in contact, so a barrier may lie between the gas and a structure here.", "known_errors": "This sort of face wasn't checked against measurements. On others r²SCAN+rVV10 mostly bound small adsorbates too strongly, with mean errors of 23% for atoms, radicals and CO on bare metals, 31% for other molecules there and 41% on bare conducting compounds. Against the RPA on its own structures, on Cu, Ru, Mo and TiN, r²SCAN+rVV10 bound molecules more strongly by 0.42 eV on average (44%, in 38 cases), and atoms and radicals by 0.45 eV (12%, in 17). rev-vdW-DF2 did so by 21% and 13%. In 70 random cases, two searches that were at least as thorough as this one differed by over 0.05 eV in five (by up to 1.2 eV, or about 50%), and in a sixth only one of them found a minimum with the molecule whole. So a lower structure is missed in a few per cent or more. In 25 cases, 1.3 to 2 times the area moved the energy by 0.02 eV on average (1%), and 0.19 at most. On ten metallic faces two more held layers moved CO's and O's energies by 0.06 eV on average (2%), and by 0.13 at most.", "notes": ["The full, ordered layer is an idealised ending."], "adsorption_energy_eV": {"r²SCAN+rVV10": -1.19, "rev-vdW-DF2": -1.05, "vdW-DF2": -1.57}, "agreement": "The 3 functionals agree on the sign. They span 0.52 eV, or 44% of r²SCAN+rVV10's value.", "in_r²SCAN+rVV10": {"geometry": {"about": "A bond here is a distance within 0.4 Å of the sum of two covalent radii, or 0.3 Å with H.", "binding": "Its N is bonded to 1 Ti of the surface. Within the slab 3 Ti–N bonds opened.", "bonds_to_the_surface": {"adsorbate N (which had bonds to 3 C) to surface Ti (which had 3 N and 3 O among its neighbours)": {"ang": [2.13], "bond_index_ICOBI": [0.48]}}, "height_of_its_lowest_N_over_the_outermost_O_ang": 2.34, "its_most_changed_bonds_free_and_adsorbed_ang": {"C–N": [[1.449, 1.48], [1.449, 1.48], [1.45, 1.48]], "C–H": [[1.106, 1.095], [1.106, 1.095], [1.106, 1.095], [1.091, 1.089]]}, "angles_free_and_adsorbed_deg": {"at its bonded N": [[110.8, 110.8, 110.8], [110.3, 110.3, 110.3]]}, "largest_move_in_the_slab_but_for_H_ang": {"Ti": 1.17}, "shortest_distance_to_its_periodic_images_ang": 6.72}, "parts_of_the_energy_eV": {"straining_the_slab": 1.32, "straining_the_adsorbate": 0.06, "joining_the_two_in_those_shapes": -2.57}, "rVV10's_term_within_the_whole_eV": -0.3, "bader_charges_e": {"net_on_the_adsorbate's_atoms": 0.2, "at_its_closest_bonds_before_and_after": {"adsorbate N (which had bonds to 3 C)": [-1.03, -1.1], "surface Ti (which had 3 N and 3 O among its neighbours)": [2.09, 2.16]}}, "dipole_of_the_free_adsorbate_debye": 0.49, "work_function_clean_and_covered_eV": [5.64, 3.38], "d_band_centre_of_the_clean_site_from_the_fermi_level_eV": {"Ti": 0.69}, "other_relaxed_structures": [{"binding": "No atom of it is within bonding distance of the surface, and it has no ordinary hydrogen bond.", "energy_from_the_same_zero_eV": -0.49}], "structure": {"about": "In Å, from the slab's nearest atom, with z along the outward normal.", "cell_ang": [[10.347, 0.0, 0.0], [-5.174, 8.961, 0.0], [0.0, 0.0, 30.0]], "adsorbate": ["C 0.70 1.22 2.60", "N 0.00 0.00 2.13", "C 0.70 -1.21 2.60", "C -1.40 0.00 2.60", "H 1.72 1.21 2.22", "H 0.18 2.10 2.22", "H 0.71 1.23 3.69", "H 0.19 -2.09 2.23", "H 0.71 -1.22 3.70", "H 1.72 -1.21 2.23", "H -1.91 0.89 2.22", "H -1.42 0.01 3.70", "H -1.91 -0.88 2.23"], "nearest_atoms_of_the_slab": ["Ti 0.00 0.00 0.00", "O -0.91 1.57 -0.12", "O 1.81 0.00 -0.11", "O -0.90 -1.57 -0.12", "O -3.45 0.00 -0.23", "O 1.73 2.99 -0.23", "O 1.72 -2.99 -0.23", "O -0.87 4.49 -0.25", "O -3.46 3.00 -0.25", "O 4.32 1.49 -0.25", "O 4.32 -1.49 -0.25", "Ti -2.58 1.47 -1.27", "Ti 0.02 2.98 -1.27", "O -3.46 -3.00 -0.24", "Ti 2.57 1.51 -1.27", "O -0.87 -4.50 -0.24", "Ti -2.59 -1.47 -1.27", "Ti 2.57 -1.50 -1.27", "Ti 0.02 -2.97 -1.27", "N -1.75 0.00 -2.43", "N 0.88 -1.52 -2.43", "N 0.87 1.51 -2.43"]}}, "as_the_other_functionals_relaxed_it": {"rev-vdW-DF2": {"lattice_longer_by_percent": 0.1, "bond_from_its_N_to_Ti_ang": 2.14}, "vdW-DF2": {"lattice_longer_by_percent": 2.5, "bond_from_its_N_to_Ti_ang": 2.17}}, "orbital_levels_from_the_vacuum_eV": {"about": "An empty level within 1.2 eV of the vacuum is left out.", "r²SCAN+rVV10": {"free_adsorbate": {"highest_filled": -5.11}}}, "runs_below": "They are those on the slab with its adsorbate, and any that ran out of memory. The references' had like inputs, and are left out with their warnings. The first steps were stopped after six on purpose, which the DFT code can call a failure.", "run_times": ["relaxations with a learned potential, and not DFT (121 atoms): 24 s on one shared H100.", "search for poses with the learned potential PET-MAD-S 1.6.0 and D3 (121 atoms): 866 s on 16 vCPUs (Intel Xeon).", "r²SCAN+rVV10 first steps from several poses in the DFT code, 3 runs (121 atoms): 767 to 3,128 s each on 8 vCPUs (AMD EPYC, Intel Xeon).", "r²SCAN+rVV10 relaxation (121 atoms): 1,024 s on 8 vCPUs (Intel Xeon).", "run in the DFT code that needed more memory, 2 runs: 558 to 563 s each on 8 vCPUs (AMD EPYC).", "r²SCAN+rVV10 single point (121 atoms): 1,194 s on 16 vCPUs (Intel Xeon).", "r²SCAN+rVV10 single point (121 atoms): 989 s on 8 vCPUs (Intel Xeon).", "rev-vdW-DF2 relaxation (121 atoms): 172 s on 8 vCPUs (AMD EPYC).", "rev-vdW-DF2 single point (121 atoms): 209 s on 8 vCPUs (Intel Xeon).", "vdW-DF2 relaxation (121 atoms): 423 s on 8 vCPUs (AMD EPYC).", "vdW-DF2 single point (121 atoms): 172 s on 8 vCPUs (AMD EPYC)."]}